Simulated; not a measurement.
{"formula": "KU2(PO4)3", "space_group": "R-3c", "property": "effective masses", "method": {"name": "r²SCAN+U without spin–orbit coupling or phonons, as the bare bands' conductivity masses, averaged over each edge's carriers at 300 K", "program": "The DFT code and BoltzTraP2 26.3.1"}, "notes": ["A carrier's mass is the harmonic mean over directions.", "The distance to the next band is the least at one k-point, among the states within 0.1 eV of the edge.", "The masses are averaged over magnetic domains.", "A density-of-states mass is that of one band with both spins which would hold as many carriers.", "The moments are held in their order, which a real crystal may have lost at 300 K. Another order, even of nearly the same energy, can halve or double a heavy mass.", "Values are capped at 50 mₑ. A heavier mass is only rough, and the interpolation's noise can make it far too light.", "These masses can depend strongly on the U, and with the same U two codes differed by a quarter in one of our tests. Real carriers in such a crystal may hop as small polarons, which are left out.", "In reality an actinide's 5f bands are much changed by spin–orbit coupling and by correlation, which are left out, so the figures for any edge that is made of them are only a rough guide.", "Coordinates of k are in the reciprocal axes of the conventional cell.", "The remaining notes are on the crystal's structure and ground state.", "The ground state's moments on uranium are the spins alone, without the orbital moments that spin–orbit coupling brings. The real moments on uranium, and their order, may be quite different, or they may vanish.", "In our tests on UO₂, CeO₂ and CeF₃, the gap in r²SCAN+U was about 1 to 3 eV too narrow (against the measured gaps in Chen and Kaltsoyannis, J. Phys. Chem. C 126, 11426, 2022; Lukens et al., Chemical Science, 2023; and Itoh et al., Journal of Luminescence, 2009).", "With spin–orbit coupling a gap in r²SCAN+U is usually too narrow, so it needn't be nearer the real one than the gap without.", "r²SCAN+U can choose the wrong magnetic order, or give one to a crystal that really has none."], "caution": "Some of these results are doubtful; see the notes after them.", "structure": {"cell": {"a": 9.205, "c": 24.94}, "sites": [["K", "6b", 0, 0, 0], ["U", "12c", 0, 0, 0.1497], ["P", "18e", 0.2946, 0, 0.25], ["O", "36f", 0.0203, 0.1982, 0.9086], ["O", "36f", 0.0278, 0.2137, 0.2001]], "relaxed_in": "r²SCAN+U (U = 1 eV on uranium)", "starting_structure": "a calculated one from the Materials Project"}, "values": {"electron_mass_mₑ": 13, "electron_masses_by_direction_mₑ": {"in the ab plane": 17, "along c": 8.6}, "electron_density_of_states_mass_mₑ": 6.1, "effective_density_of_conduction_states_at_300_K_per_cm3": 3.7e+20, "conduction_bottom_at": "zone-boundary point k = (0, 0.5, 1)", "distance_to_the_next_conduction_band_of_its_spin_eV": 0.0, "distance_to_the_conduction_bottom_of_the_other_spin_eV": 0.83, "hole_mass_mₑ": "over 50", "hole_masses_by_direction_mₑ": {"in the ab plane": "over 50", "along c": 38}, "hole_density_of_states_mass_mₑ": 15, "effective_density_of_valence_states_at_300_K_per_cm3": 1.4e+21, "valence_top_at": "Γ", "distance_to_the_next_valence_band_of_its_spin_eV": 0.0, "distance_to_the_valence_top_of_the_other_spin_eV": 2.09}, "ground_state": {"method": "r²SCAN+U", "program": "dft", "energy_above_hull_meV_per_atom": 0, "magnetic_order": "ferromagnetic", "kind_of_order_is_decided_in_this_method": false}, "notes_on_the_results": {"notes": ["The valence band comes within 0.02 eV of its top at the zone-boundary point k = (0, 0.5, 1) too.", "Holes, whose edge lies at Γ: 120 mₑ in the ab plane and 37.9 along c, with a harmonic mean of 71. Their band comes within 0.02 eV of that edge at the zone-boundary point k = (0, 0.5, 1), where the gap counts as direct. Their density-of-states mass, that of one band with both spins which would hold as many carriers as all their valleys do, is 14.6 mₑ. At the edge's own wavevector, the next band of its spin lies 0.03 eV lower. Among the states within 0.1 eV of the edge, that vertical distance falls to zero. The other spin's edge lies about 2.09 eV lower.", "The gap of these bands, 1.84 eV, is well under HSE06's, 3.31, so their edges may be other states than the real ones, or have other shapes.", "A check of the slopes at some points suggests that the interpolation makes the holes about 12% too heavy.", "The remaining notes are on the crystal's structure and ground state.", "The magnetic order is undecided, since the lowest states are too close to rank with confidence.", "The gap depends on the order: in r²SCAN+U and on the same k-points, another state, with opposed spins and no net moment, has a gap that is 0.09 eV wider.", "An order of the f orbitals strains the crystal by up to 0.6% and shifts atoms by up to 0.05 Å, which is averaged out in the structure that is given."], "on_the_method": {"known_error": "We have no test on magnets or on bands as narrow as its electrons' and holes', whose masses depend strongly on the functional and the U, and whose real carriers often hop as small polarons."}}, "run_times": {"this_property": ["r²SCAN+U single point with band energies, 5 runs (36 atoms, 72 k-points, spin-polarised): from 82 s (bands at 1 k-point) to 5.3 min (bands at 320 k-points) on 16 vCPUs (AMD EPYC), summing to 16 min.", "BoltzTraP2, band interpolation and Boltzmann transport (36 atoms, 18 bands, 162 irreducible k-points): 5 s on 4 vCPUs (Intel Xeon).", "Together these used 4.4 vCPU-hours."]}}